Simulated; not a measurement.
{"formula": "Ca2Pt4Ge3", "space_group": "Cmce", "property": "electric field gradients and quadrupole couplings", "method": {"name": "r²SCAN", "program": "dft", "known_error": "These runs use's own PAW data, which differ from the ground state's."}, "notes": ["The gradients are for atoms at rest. Vzz is the tensor's principal value of largest size. A coupling is the size of eQVzz/h, for the isotope's tabulated quadrupole moment Q (Stone, IAEA, INDC(NDS)-0833, 2021). A site's number counts its element's sites in the structure's order.", "Spin–orbit coupling is left out, which can move the gradients at and beside Pt. In our tests it moved some heavy elements' by next to nothing, and Bi's in Bi₂Se₃ by over half."], "caution": "Some of these results are doubtful; see the notes after them.", "structure": {"cell": {"a": 5.734, "b": 15.266, "c": 7.364}, "sites": [["Ca", "8f", 0, 0.1016, 0.4037], ["Pt", "8e", 0.25, 0.4318, 0.25], ["Pt", "8f", 0, 0.1796, 0.02], ["Ge", "4a", 0, 0, 0], ["Ge", "8e", 0.25, 0.2629, 0.25]], "relaxed_in": "r²SCAN", "starting_structure": "a calculated one from the Alexandria database"}, "values": {"sites": {"Ca": {"Vzz_1e21_V_per_m2": 1.41, "asymmetry": 0.72, "isotope": "43Ca", "quadrupole_coupling_size_MHz": 1.39, "highest_NQR_line_MHz": 0.282}, "Pt1": {"Vzz_1e21_V_per_m2": 16.5, "asymmetry": 0.22, "Vzz_axis": "at 67° to its shortest bond (to Ge)"}, "Pt2": {"Vzz_1e21_V_per_m2": -9.41, "asymmetry": 0.69, "Vzz_axis": "along c"}, "Ge1": {"Vzz_1e21_V_per_m2": 7.23, "asymmetry": 0.22, "isotope": "73Ge", "quadrupole_coupling_size_MHz": 34.3, "highest_NQR_line_MHz": 5.69}, "Ge2": {"Vzz_1e21_V_per_m2": 8.2, "asymmetry": 0.06, "isotope": "73Ge", "quadrupole_coupling_size_MHz": 38.9, "highest_NQR_line_MHz": 6.47}}}, "ground_state": {"method": "r²SCAN", "program": "dft", "energy_above_hull_meV_per_atom": 49, "magnetic_order": "none"}, "notes_on_the_results": {"notes": ["By Löwdin's projections in the DFT code, Pt1's d orbitals hold 9.06 electrons, and dxy + dx²−y² − (dxz + dyz)/2 − dz² is −0.09, with z along the axis of Vzz; Pt2's d orbitals hold 9.00 electrons, and dxy + dx²−y² − (dxz + dyz)/2 − dz² is +0.11, with z along the axis of Vzz. These counts move charge from anions to cations, so they compare only between sites with like neighbours, and to about 0.03 electron. A positive imbalance makes Vzz more positive, but uneven p orbitals, which aren't counted, often outweigh it.", "The gradient at Pt1 and Pt2 is what is left of large parts that cancel.", "At Ca, Ge1 and Ge2, a coarser mesh of k-points may change the gradient by up to a quarter, or by 0.04 × 10²¹ V/m² where it is small.", "We haven't compared a gradient at Pt1 and Pt2 with measurement, so the known error doesn't cover it."]}, "run_times": {"this_property": ["r²SCAN single point with electric field gradients (18 atoms, 648 k-points): 4.2 min on 4 vCPUs (Intel Xeon).", "r²SCAN single point with electric field gradients on a coarser k-mesh as a check (18 atoms, 320 k-points): 2.0 min on 4 vCPUs (Intel Xeon).", "r²SCAN single point (18 atoms, 320 k-points): 26 s on 16 vCPUs (AMD EPYC).", "Together these used 32 vCPU-minutes."]}}